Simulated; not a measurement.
{"formula": "MoFeCo6", "space_group": "P4/mmm", "property": "electric field gradients and quadrupole couplings", "method": {"name": "r²SCAN", "program": "dft", "known_error": "In our tests on 74 crystals, none a known magnet or with a U, 83 quadrupole couplings lay typically 10% from the measured ones, but small ones can be far off, and in four salts with nearly degenerate d orbitals Fe's Mössbauer splittings were mostly 1.6 to 3 times too large."}, "notes": ["The gradients are for atoms at rest. Vzz is the tensor's principal value of largest size. A coupling is the size of eQVzz/h, for the isotope's tabulated quadrupole moment Q (Stone, IAEA, INDC(NDS)-0833, 2021). A site's number counts its element's sites in the structure's order.", "The gradients are those of the magnetic state, whose order, uneven filling of the orbitals or slight distortion can give a site a gradient or an asymmetry that the structure's symmetry forbids. Where it makes a site's atoms differ, the largest is given. An NQR line leaves out the hyperfine field of that order, which would split it.", "The remaining notes are on the crystal's structure and ground state.", "r²SCAN puts the magnetic metals Cr, Fe and Co too low in energy beside many of their compounds, so one that has been made can seem unstable, most of all where that element is among its competing phases.", "r²SCAN can give a metal moments that are too large, or that the real one lacks, and can choose the wrong order."], "caution": "Some of these results are doubtful; see the notes after them.", "structure": {"cell": {"a": 5.052, "c": 3.512}, "sites": [["Mo", "1a", 0, 0, 0], ["Fe", "1c", 0.5, 0.5, 0], ["Co", "2f", 0, 0.5, 0], ["Co", "4k", 0.2537, 0.2537, 0.5]], "relaxed_in": "r²SCAN", "starting_structure": "a calculated one from the Alexandria database"}, "values": {"sites": {"Mo": {"Vzz_1e21_V_per_m2": -0.75, "asymmetry": 0.0, "isotope": "95Mo", "quadrupole_coupling_size_MHz": 0.396, "highest_NQR_line_MHz": 0.119}, "Fe": {"Vzz_1e21_V_per_m2": 0.59, "asymmetry": 0.0}, "Co1": {"Vzz_1e21_V_per_m2": -0.99, "asymmetry": 0.16, "Vzz_axis": "at right angles to c (towards a neighbouring Fe)", "isotope": "59Co", "quadrupole_coupling_size_MHz": 10.0, "highest_NQR_line_MHz": 2.14}, "Co2": {"Vzz_1e21_V_per_m2": -1.41, "asymmetry": 0.61, "Vzz_axis": "at right angles to c", "isotope": "59Co", "quadrupole_coupling_size_MHz": 14.3, "highest_NQR_line_MHz": 2.95}}}, "ground_state": {"method": "r²SCAN", "program": "dft", "energy_above_hull_meV_per_atom": 189, "magnetic_order": "ferromagnetic"}, "notes_on_the_results": {"notes": ["By Löwdin's projections, Co1's d orbitals hold 7.80 electrons, and dxy + dx²−y² − (dxz + dyz)/2 − dz² is −0.04, with z along the axis of Vzz; Co2's d orbitals hold 7.84 electrons, and dxy + dx²−y² − (dxz + dyz)/2 − dz² is −0.04, with z along the axis of Vzz. These counts move charge from anions to cations, so they compare only between sites with like neighbours, and to about 0.03 electron. A positive imbalance makes Vzz more positive, but uneven p orbitals, which aren't counted, often outweigh it.", "At Mo and Fe, a coarser mesh of k-points may change the gradient by up to a quarter, or by 0.04 × 10²¹ V/m² where it is small."]}, "run_times": {"this_property": ["r²SCAN single point with electric field gradients, 2 runs (8 atoms, spin-polarised): 85 s (4,096 k-points) and 88 s (2,106 k-points) on 16 vCPUs (AMD EPYC).", "r²SCAN single point (8 atoms, 980 k-points, spin-polarised): 99 s on 4 vCPUs (AMD EPYC).", "Together these used 53 vCPU-minutes."]}}